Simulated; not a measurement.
{"formula": "Ca6Cu3N5", "space_group": "P4_2mc", "property": "refractive index and optical absorption", "method": {"name": "r²SCAN by independent particles, moved to HSE06's gap, without excitons, local fields, phonons or spin–orbit coupling", "program": "dft", "known_error": "In our tests on 54 crystals with direct gaps over 1.2 eV, it missed the refractive index measured below the gap by 3% on average, while Abbe numbers were about a quarter too high, and absorption near the edge was often only half the measured."}, "notes": ["The onsets share the error of HSE06's gap. In our tests on 80 compounds of Cu or Ag, HSE06 missed the measured gap by 0.35 eV on average, and was usually too narrow.", "The remaining notes are on the crystal's structure and ground state.", "The gap in r²SCAN is typically 20 to 30% too narrow, by our tests."], "caution": "Some of these results are doubtful; see the notes after them.", "structure": {"cell": {"a": 8.186, "c": 6.893}, "sites": [["Ca", "2a", 0, 0, 0], ["Ca", "2c", 0, 0.5, 0.0285], ["Ca", "8f", 0.2663, 0.3007, 0.7223], ["Cu", "2b", 0.5, 0.5, 0.4834], ["Cu", "4d", 0.3555, 0, 0.9435], ["N", "2c", 0, 0.5, 0.6535], ["N", "4d", 0.215, 0, 0.7359], ["N", "4e", 0.2795, 0.5, 0.9958]], "relaxed_in": "r²SCAN", "starting_structure": "a guess, made by putting other elements into another crystal's structure, and relaxing or resizing it with learned potentials"}, "values": {"refractive_index_at_long_wavelengths": 2.51, "electronic_permittivity": 6.3, "refractive_index_at_589_nm": 2.91, "refractive_index_at_589_nm_by_polarisation": {"across c": 2.91, "along c": 2.93}, "birefringence_at_long_wavelengths": 0.03, "birefringence_at_589_nm": 0.023, "abbe_number": null, "onset_of_direct_absorption_at_1_per_μm_eV": 2.29, "onset_above_band_gap_eV": 0.34, "onset_of_direct_absorption_at_10_per_μm_eV": 2.52, "direct_absorption_at_589_nm_per_μm": 0.29, "efficiency_of_an_ideal_solar_cell_0.5_μm_thick_by_direct_absorption_percent": 15.8}, "ground_state": {"method": "r²SCAN", "program": "dft", "energy_above_hull_meV_per_atom": 12, "magnetic_order": "none"}, "notes_on_the_results": {"notes": ["Every transition is moved up by 0.79 eV, which makes the least direct gap 2.02 eV, as in HSE06. The band gap in HSE06 is 1.95 eV, and without phonons nothing is absorbed between the two.", "The transition across r²SCAN's least direct gap, at Γ, is weak: its Kane energy 2|p|²/m is 0.05 eV, as a mean over polarisations (0.08 across c and 0.00 along c). That is summed over the 2 transitions within about 0.03 eV of the lowest. The first transition at that point whose mean Kane energy is 1 eV or more lies 1.49 eV higher.", "Some polarisation reaches 1 per μm at 2.21 eV, and at 2.36 eV all of them do, a spread of 0.16 eV. By axis, it is first reached at 2.21 eV across c and 2.36 eV along c.", "Up to 9 eV, the mean ε₂, smoothed by 0.1 eV, has peaks of 5.8 at 2.7 eV and 7.4 at 4.7 eV.", "Light of 589 nm lies above the direct gap, so the index there is the real part of a complex one, which we haven't tested and which can change fast with the wavelength. The mean index rises by 0.8786 from 656 to 486 nm, for an Abbe number of 2.2, which doesn't count, since the crystal absorbs at or near those wavelengths.", "Sunlight (AM1.5G) offers 15.8 mA/cm² above the band gap of 1.95 eV, of which a film 500 nm thick on a mirror, with no reflection at its front, absorbs 10.5 by direct transitions. With only the radiative loss of a perfect absorber with that gap, a film's efficiency would be 15.8%."]}, "run_times": {"this_property": ["HSE06 single point with band energies (28 atoms, 36 k-points, bands at 5 k-points): 75 s on 16 vCPUs (Intel Xeon).", "r²SCAN single point with independent-particle optics (28 atoms, 36 k-points, 296 bands, k·p interpolation between the k-points): 3.3 min on 4 vCPUs (AMD EPYC).", "r²SCAN single point with independent-particle optics (28 atoms, 36 k-points, 1 k-point for the optics, 98 empty bands): 68 s on 4 vCPUs (AMD EPYC).", "Together these used 38 vCPU-minutes."]}}